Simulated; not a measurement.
{"material": "amorphous Ta₀.₈La₀.₂O₂.₃ on GaN", "family": "amorphous insulators on GaN and silicon carbide", "design": {"channel": "GaN", "host": "Ta", "guest": "La", "share": 0.2, "nitrogen": 0}, "what": "one cell of amorphous Ta₀.₈La₀.₂O₂.₃", "formula": "La6Ta24O69", "method": "Quenched from the melt with the learned potential PET-MAD, which also gave the vibrations, and relaxed with its cell in r²SCAN (our DFT code). The gap with vibrations is from one snapshot, so its difference from the gap at rest is noisy. A gap is at Γ. It passes over one filled level for every 20 anions, and up to as many empty ones that are spread over fewer than ten atoms. The optical permittivity is from r²SCAN in VASP.", "check_against_measurements": {"summary": "Barriers for holes were compared with 18 photoemission values from three groups, mostly of simple oxides on GaN. A change of insulator within one group's values was 0.63 eV off, against 1.03 eV for predicting no change, but among the metal oxides alone it was hardly better than predicting no change. Barriers for electrons failed the same check (1.6 eV off, no better than no change), and oxynitrides, the interface's own dipole and the other properties are unchecked.", "properties": {"barrier for holes": {"bar": "missed, with an error in a change of 0.63 eV, where 0.5 was allowed and predicting no change gives 1.03", "least_change_taken_as_resolved": "0.65 eV"}}, "failed": {"barrier for electrons": "an error in a change of 1.63 eV, against a bar of 0.50 and 1.60 for predicting no change"}}, "known_limit": "Against 12 measured cases on GaN and SiC, ten of this method's conduction edges were within about 0.8 eV, as often high as low. MgO's was about 3 eV too low, and that of an oxide of Al and Ti 1.5 eV too high. So a change in the barrier for electrons between insulators was no better than predicting none.", "caveats": ["By our own rule, a cell is partly crystallised if its cations' strongest Bragg peak is over half a perfect crystal's. Glassy ones have 0.15 to 0.4 of it, and some lie between.", "The hybrid's gaps of these glasses can miss those of real films by about 2 eV either way. Silica's is 9.9 eV against a measured 8.9 (Afanas'ev and Stesmans, 2000), and MgO's barriers on GaN are 2.3 eV for holes and 0.1 for electrons, against a measured 1.2 and 2.8 (Supardan and colleagues, 2019)."], "quench_ps": 14.4, "partly_crystallised": false, "density_g_cm3": 6.577, "optical_permittivity_zz": 3.782, "gap_ev": {"r2scan": 4.104, "hse06": 5.175, "dielectric_dependent_pbe0": 6.077, "dielectric_dependent_pbe0_with_vibrations": 5.809}, "cations": {"La": {"anions_around": 7.333, "median_bond_angstrom": 2.544}, "Ta": {"anions_around": 5.542, "median_bond_angstrom": 1.957}}, "largest_force_left_ev_angstrom": 0.041, "structure_from_learned_potential": {"lattice_angstrom": [[11.622, 0.0, 0.0], [0.0, 11.622, 0.0], [0.0, 0.0, 11.622]], "sites_fractional": [["O", 0.3335, 0.6141, 0.4731], ["O", 0.3472, 0.8746, 0.9092], ["O", 0.2149, 0.6025, 0.2796], ["La", 0.6498, 0.0553, 0.45], ["La", 0.7069, 0.307, 0.9986], ["O", 0.2196, 0.39, 0.2636], ["Ta", 0.8286, 0.0244, 0.2221], ["Ta", 0.3177, 0.4962, 0.3657], ["O", 0.226, 0.9966, 0.0401], ["O", 0.1776, 0.7249, 0.6706], ["Ta", 0.3164, 0.716, 0.9501], ["O", 0.1423, 0.474, 0.4475], ["O", 0.7443, 0.4978, 0.5857], ["Ta", 0.3462, 0.9813, 0.2928], ["O", 0.0401, 0.7331, 0.2844], ["O", 0.1522, 0.1579, 0.862], ["O", 0.8649, 0.1242, 0.3383], ["O", 0.8742, 0.889, 0.3056], ["O", 0.4271, 0.9649, 0.15], ["O", 0.4758, 0.5674, 0.6512], ["Ta", 0.4556, 0.2987, 0.577], ["Ta", 0.0613, 0.476, 0.2909], ["O", 0.4548, 0.5102, 0.2812], ["O", 0.7534, 0.9755, 0.8422], ["O", 0.6163, 0.5909, 0.1245], ["O", 0.2537, 0.7622, 0.1078], ["O", 0.1097, 0.3238, 0.7106], ["O", 0.6057, 0.5103, 0.8669], ["Ta", 0.4977, 0.7891, 0.4438], ["O", 0.4136, 0.7863, 0.5839], ["Ta", 0.39, 0.0062, 0.9896], ["O", 0.4883, 0.7178, 0.9952], ["La", 0.614, 0.8305, 0.1194], ["O", 0.3496, 0.5535, 0.0132], ["La", 0.2826, 0.3603, 0.066], ["Ta", 0.6081, 0.5893, 0.3], ["Ta", 0.5186, 0.5454, 0.0037], ["O", 0.5136, 0.3899, 0.0502], ["O", 0.5305, 0.7482, 0.2773], ["Ta", 0.8881, 0.7333, 0.3508], ["O", 0.3281, 0.806, 0.3497], ["O", 0.7507, 0.6844, 0.2789], ["Ta", 0.3245, 0.6555, 0.6412], ["Ta", 0.3072, 0.2038, 0.8239], ["Ta", 0.0942, 0.0807, 0.0173], ["Ta", 0.961, 0.4811, 0.9919], ["O", 0.347, 0.216, 0.6651], ["O", 0.877, 0.748, 0.5039], ["O", 0.9929, 0.338, 0.2919], ["O", 0.3057, 0.1301, 0.3112], ["O", 0.7744, 0.2718, 0.4801], ["O", 0.0825, 0.3779, 0.9439], ["O", 0.0008, 0.9583, 0.9351], ["O", 0.9192, 0.1989, 0.7037], ["O", 0.9443, 0.1644, 0.9404], ["O", 0.0454, 0.5192, 0.1314], ["Ta", 0.0993, 0.4492, 0.6077], ["La", 0.1002, 0.1612, 0.2992], ["O", 0.3583, 0.664, 0.8032], ["O", 0.0508, 0.1504, 0.4916], ["Ta", 0.5969, 0.0525, 0.8153], ["O", 0.8812, 0.3779, 0.861], ["O", 0.5732, 0.6354, 0.4517], ["O", 0.8262, 0.4422, 0.0673], ["O", 0.1415, 0.2109, 0.1017], ["O", 0.6373, 0.852, 0.487], ["O", 0.8075, 0.8988, 0.074], ["O", 0.1839, 0.939, 0.2723], ["O", 0.9578, 0.6102, 0.8996], ["O", 0.3218, 0.3506, 0.8619], ["O", 0.3674, 0.38, 0.4709], ["O", 0.465, 0.9606, 0.4029], ["O", 0.5236, 0.1978, 0.484], ["O", 0.9513, 0.8085, 0.7486], ["O", 0.5572, 0.9786, 0.969], ["O", 0.8293, 0.0379, 0.5559], ["O", 0.2445, 0.5048, 0.6507], ["Ta", 0.6195, 0.5386, 0.7006], ["Ta", 0.8156, 0.4298, 0.4637], ["O", 0.7035, 0.461, 0.3436], ["O", 0.6787, 0.6838, 0.7143], ["O", 0.5708, 0.3663, 0.6619], ["O", 0.7771, 0.1196, 0.0751], ["Ta", 0.8518, 0.0092, 0.9658], ["O", 0.6719, 0.9959, 0.25], ["Ta", 0.1992, 0.7666, 0.2548], ["Ta", 0.9992, 0.2731, 0.8276], ["O", 0.0133, 0.5632, 0.678], ["La", 0.7766, 0.8476, 0.6508], ["O", 0.3565, 0.1712, 0.9895], ["O", 0.9568, 0.3715, 0.538], ["O", 0.988, 0.0473, 0.1429], ["O", 0.647, 0.1974, 0.8418], ["Ta", 0.9053, 0.1776, 0.5421], ["O", 0.9245, 0.5445, 0.3728], ["O", 0.6113, 0.0103, 0.6653], ["O", 0.4259, 0.0728, 0.8216], ["Ta", 0.0507, 0.6951, 0.7784], ["O", 0.1586, 0.7158, 0.9016]]}, "structure_after_r2scan": {"lattice_angstrom": [[11.291, -0.105, 0.113], [-0.105, 11.86, 0.005], [0.113, 0.005, 11.843]], "sites_fractional": [["O", 0.3343, 0.6074, 0.4721], ["O", 0.3558, 0.8735, 0.9218], ["O", 0.2233, 0.5905, 0.2742], ["La", 0.652, 0.0565, 0.4441], ["La", 0.7039, 0.2973, 0.9933], ["O", 0.1996, 0.3861, 0.2759], ["Ta", 0.8261, 0.0163, 0.2126], ["Ta", 0.3122, 0.4873, 0.3758], ["O", 0.2253, 0.0032, 0.0371], ["O", 0.1784, 0.7219, 0.6743], ["Ta", 0.3273, 0.7171, 0.9434], ["O", 0.1332, 0.4884, 0.4533], ["O", 0.7435, 0.4928, 0.5703], ["Ta", 0.3312, 0.975, 0.2937], ["O", 0.0423, 0.6982, 0.281], ["O", 0.1547, 0.1696, 0.8667], ["O", 0.851, 0.1196, 0.3232], ["O", 0.8915, 0.8838, 0.2864], ["O", 0.4229, 0.9724, 0.1553], ["O", 0.4827, 0.5696, 0.6469], ["Ta", 0.4539, 0.2956, 0.5798], ["Ta", 0.0549, 0.5025, 0.2975], ["O", 0.4531, 0.4992, 0.286], ["O", 0.7565, 0.9705, 0.8342], ["O", 0.6165, 0.5937, 0.1242], ["O", 0.2735, 0.7473, 0.1062], ["O", 0.1083, 0.3343, 0.7152], ["O", 0.6169, 0.5101, 0.8596], ["Ta", 0.4988, 0.791, 0.4341], ["O", 0.4126, 0.7833, 0.573], ["Ta", 0.3945, 0.0094, 0.9966], ["O", 0.5061, 0.7132, 0.9785], ["La", 0.6146, 0.8207, 0.1154], ["O", 0.3585, 0.5544, 0.0031], ["La", 0.2881, 0.371, 0.071], ["Ta", 0.6051, 0.5858, 0.2976], ["Ta", 0.5307, 0.5461, 0.9964], ["O", 0.5191, 0.3931, 0.0458], ["O", 0.5229, 0.7421, 0.2721], ["Ta", 0.8883, 0.7383, 0.3489], ["O", 0.3205, 0.8022, 0.3514], ["O", 0.7506, 0.6856, 0.2782], ["Ta", 0.3287, 0.6545, 0.6394], ["Ta", 0.3174, 0.207, 0.8363], ["Ta", 0.0941, 0.0913, 0.0222], ["Ta", 0.9568, 0.4794, 0.9952], ["O", 0.3516, 0.2141, 0.678], ["O", 0.8833, 0.7687, 0.4973], ["O", 0.9612, 0.3693, 0.3201], ["O", 0.2765, 0.1143, 0.3208], ["O", 0.7762, 0.2665, 0.4774], ["O", 0.0841, 0.3824, 0.9494], ["O", 0.0056, 0.9706, 0.9331], ["O", 0.9196, 0.1982, 0.7179], ["O", 0.9417, 0.1696, 0.9475], ["O", 0.0384, 0.512, 0.136], ["Ta", 0.0921, 0.4563, 0.6131], ["La", 0.0786, 0.1959, 0.2975], ["O", 0.3665, 0.6737, 0.7955], ["O", 0.0431, 0.1661, 0.4881], ["Ta", 0.5973, 0.0449, 0.8116], ["O", 0.8807, 0.3786, 0.8665], ["O", 0.5744, 0.6394, 0.4437], ["O", 0.8169, 0.4347, 0.0684], ["O", 0.1475, 0.2208, 0.1016], ["O", 0.6408, 0.8556, 0.4781], ["O", 0.811, 0.8984, 0.0647], ["O", 0.1756, 0.9135, 0.2525], ["O", 0.9567, 0.6091, 0.9087], ["O", 0.3322, 0.3522, 0.8715], ["O", 0.3585, 0.3717, 0.477], ["O", 0.4594, 0.9572, 0.396], ["O", 0.5224, 0.1941, 0.4896], ["O", 0.9504, 0.8064, 0.7567], ["O", 0.5639, 0.978, 0.97], ["O", 0.8274, 0.0476, 0.5579], ["O", 0.2455, 0.5076, 0.6514], ["Ta", 0.6293, 0.5364, 0.6932], ["Ta", 0.8198, 0.424, 0.4493], ["O", 0.6996, 0.4597, 0.3405], ["O", 0.6931, 0.6783, 0.704], ["O", 0.5696, 0.3667, 0.6608], ["O", 0.7728, 0.11, 0.0743], ["Ta", 0.8498, 0.0101, 0.9582], ["O", 0.6704, 0.9747, 0.2506], ["Ta", 0.2052, 0.7537, 0.2464], ["Ta", 0.0037, 0.2774, 0.8336], ["O", 0.0068, 0.5656, 0.6878], ["La", 0.7785, 0.851, 0.6469], ["O", 0.372, 0.1746, 0.9951], ["O", 0.9508, 0.3741, 0.5528], ["O", 0.9951, 0.0554, 0.1476], ["O", 0.6495, 0.1883, 0.835], ["Ta", 0.9017, 0.1886, 0.5585], ["O", 0.9163, 0.5603, 0.3877], ["O", 0.6086, 0.0008, 0.6648], ["O", 0.4237, 0.0669, 0.8285], ["Ta", 0.0498, 0.695, 0.7848], ["O", 0.1639, 0.7156, 0.9023]]}, "run_times": ["r²SCAN and HSE06 on the channel's crystal in our DFT code (4 atoms): 11 s on 16 vCPUs (Intel Xeon).", "melt, quench and vibrations of the glass with PET-MAD, 6 runs (99 atoms): 1,501 to 2,446 s each on 4 vCPUs (AMD EPYC).", "r²SCAN relaxation of the glass in our DFT code, 6 runs (99 atoms): 170 to 598 s each on 16 vCPUs (AMD EPYC, Intel Xeon).", "levels of the glass in our DFT code, once with HSE06 and twice with dielectric-dependent PBE0, 6 runs (99 atoms): 294 to 474 s each on 16 vCPUs (AMD EPYC, Intel Xeon).", "melt and quench of the insulator on the channel with PET-MAD, 10 runs (276 atoms): 881 to 4,053 s each on 16 vCPUs (AMD EPYC, Intel Xeon).", "r²SCAN relaxation of the stack in our DFT code, 10 runs (366 atoms): 393 to 1,112 s each on 16 vCPUs (AMD EPYC, Intel Xeon)."]}